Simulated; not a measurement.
{"formula": "CsCrP2Se2S5", "space_group": "C2", "property": "refractive index and optical absorption", "method": {"name": "r²SCAN+rVV10 by independent particles, moved to HSE06's gap, without excitons, local fields, phonons or spin–orbit coupling", "program": "dft", "known_error": "We have no test on magnets, and in our tests on 54 other crystals with direct gaps over 1.2 eV, it missed the refractive index measured below the gap by 3% on average."}, "notes": ["In a magnet one shift for all transitions is crude, and those within an ion's own shell, which colour many such crystals, are missing.", "HSE06 can open a false gap in a magnetic chalcogenide, pnictide or intermetallic compound of V, Cr, Fe, Co or Ni that is really a metal, or make a real gap far too wide: in one of our tests three times the measured one.", "The onsets share the error of HSE06's gap. In our tests on 44 magnetic insulators of 3d metals, HSE06 missed the measured gap, mostly an edge of absorption, by 0.7 eV on average, and was usually too wide.", "The remaining notes are on the crystal's structure and ground state.", "Without a U, the gap in r²SCAN+rVV10 of a compound with moments on an open d shell can be several times too narrow.", "r²SCAN+rVV10 can choose the wrong magnetic order, or give one to a crystal that really has none."], "values": {"refractive_index_at_long_wavelengths": 2.33, "electronic_permittivity": 5.42, "refractive_index_at_589_nm": 2.48, "refractive_index_at_589_nm_by_polarisation": {"nearly perpendicular to the ab plane": 2.33, "along b": 2.52, "at 4° from a": 2.58}, "birefringence_at_long_wavelengths": 0.188, "birefringence_at_589_nm": 0.253, "abbe_number": 10, "onset_of_direct_absorption_at_1_per_μm_eV": 2.9, "onset_above_band_gap_eV": 0.02, "onset_of_direct_absorption_at_10_per_μm_eV": 3.19, "direct_absorption_at_589_nm_per_μm": 0, "efficiency_of_an_ideal_solar_cell_0.5_μm_thick_by_direct_absorption_percent": 5.8}, "structure": {"cell": {"a": 8.721, "b": 9.643, "c": 6.766, "beta": 99.13}, "sites": [["Cs", "2a", 0, 0, 0], ["Cr", "2b", 0, 0.5603, 0.5], ["P", "4c", 0.1986, 0.2155, 0.5751], ["Se", "4c", 0.1858, 0.7387, 0.6861], ["S", "2b", 0, 0.0833, 0.5], ["S", "4c", 0.1418, 0.3863, 0.7194], ["S", "4c", 0.1567, 0.5914, 0.2385]], "relaxed_in": "r²SCAN+rVV10", "starting_structure": "a calculated one from the Open Quantum Materials Database"}, "ground_state": {"method": "r²SCAN+rVV10", "program": "dft", "energy_above_hull_meV_per_atom": 0, "magnetic_order": "antiferromagnetic"}, "notes_on_the_results": {"notes": ["Every transition is moved up by 0.83 eV, which makes the least direct gap 2.88 eV, as in HSE06. That is also its band gap.", "The transition across r²SCAN+rVV10's least direct gap is weak: its Kane energy 2|p|²/m is 0.13 eV, as a mean over polarisations. The first transition at that point whose mean Kane energy is 1 eV or more lies 0.99 eV higher.", "Some polarisation reaches 1 per μm at 2.88 eV, and at 3.05 eV all of them do, a spread of 0.17 eV. The first polarisation lies along b and the last at 20° from c, 90° apart.", "Up to 10 eV, the mean ε₂, smoothed by 0.1 eV, has peaks of 5.5 at 6.8 eV, 5.6 at 8.4 eV and 5.8 at 9.3 eV.", "Sunlight (AM1.5G) offers 2.6 mA/cm² above the band gap of 2.88 eV, of which a film 500 nm thick on a mirror, with no reflection at its front, absorbs 2.4. With only the radiative loss of a perfect absorber with that gap, a film's efficiency would be 5.8%."]}, "run_times": {"this_property": ["HSE06 single point with band energies (22 atoms, 16 k-points, bands at 4 k-points, spin-polarised): 49 s on 32 vCPUs (Intel Xeon).", "r²SCAN+rVV10 single point with independent-particle optics (22 atoms, 72 k-points, 207 bands, k·p interpolation between the k-points, spin-polarised): 73 s on 16 vCPUs (AMD EPYC).", "r²SCAN+rVV10 single point with independent-particle optics (22 atoms, 72 k-points, 1 k-point for the optics, 49 empty bands, spin-polarised): 2.1 min on 16 vCPUs (Intel Xeon).", "Together these used 80 vCPU-minutes."]}}